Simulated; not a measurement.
{"formula": "LaAuO3", "space_group": "Pbcm", "property": "Mössbauer parameters", "of": {"nucleus": "197Au"}, "method": {"name": "r²SCAN", "program": "dft", "known_error": "Those of linear gold(I) were 11 to 38% too small, and those of square-planar gold(III) up to 1.9 mm/s off, most of all where the measured one is near zero."}, "notes": ["Spin–orbit coupling is left out, which can move the gradients at and beside Au. In our tests it moved some heavy elements' by next to nothing, and Bi's in Bi₂Se₃ by over half.", "The remaining notes are on the crystal's structure and ground state.", "In our tests on compounds of Rh, Ir, Pd, Pt or Au with oxygen or a halogen, the gap in r²SCAN was typically 30 to 50% narrower than HSE06's, which may itself be too wide."], "structure": {"cell": {"a": 4.045, "b": 13.111, "c": 5.705}, "sites": [["La", "4d", 0.235, 0.0818, 0.25], ["Au", "4d", 0.428, 0.8295, 0.25], ["O", "4c", 0.3311, 0.25, 0], ["O", "8e", 0.2438, 0.5795, 0.5061]], "relaxed_in": "r²SCAN", "starting_structure": "a measured one from the Crystallography Open Database"}, "values": {"sites": {"Au": {"isomer_shift_mm_per_s": null, "quadrupole_splitting_mm_per_s": 2.12, "Vzz_1e21_V_per_m2": 20.0, "asymmetry": 0.04, "Vzz_axis": "at 88° to its shortest bond (to O)"}}}, "ground_state": {"method": "r²SCAN", "program": "dft", "energy_above_hull_meV_per_atom": 0, "magnetic_order": "none"}, "notes_on_the_results": {"notes": ["The parameters are for atoms at rest. Velocities are for the γ ray of 77.3 keV. The splitting has the sign of eQVzz, for the ground level's tabulated quadrupole moment Q of +547 mb (Stone, IAEA, INDC(NDS)-0833, 2021).", "At Au the isomer shift comes out as +1.68 mm/s.", "By Löwdin's projections in the DFT code, Au's d orbitals hold 9.00 electrons, and dxy + dx²−y² − (dxz + dyz)/2 − dz² is −0.65, with z along the axis of Vzz. These counts move charge from anions to cations, so they compare only between sites with like neighbours, and to about 0.03 electron. A positive imbalance makes Vzz more positive, but uneven p orbitals, which aren't counted, often outweigh it.", "The isomer shift is against a source in Pt, from the density at the nucleus by a straight line that is fitted to the measured shifts of 12 sites. It misses those by nearly a fifth of their range, so the shift isn't given as a value."]}, "run_times": {"this_property": ["r²SCAN single point with electric field gradients (20 atoms, 140 k-points): 59 s on 4 vCPUs (Intel Xeon).", "r²SCAN single point (20 atoms, 140 k-points): 36 s on 4 vCPUs (AMD EPYC).", "Together these used 6.3 vCPU-minutes."]}}